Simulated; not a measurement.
{"molecule": "HfMe3", "what": "The cross section and rate for the ionisation of trimethylhafnium by electrons, with its polarisability, in the gas", "formula": "C3H9Hf", "ligands": {"Me": "methyl"}, "about": "Each species is calculated as one molecule in vacuum, in its lowest form found. Molecules are chosen to fill series, and some have never been made.", "series": ["The ions of MMe3, in the gas", "The ions of HfX3, in the gas", "The ions of HfCp₃₋ₙMeₙ, in the gas", "The ions of HfMeₙ, in the gas", "The ions of HfMe₃₋ₙFₙ, in the gas", "The ions of HfMe₃₋ₙClₙ, in the gas", "The ions of HfMe₃₋ₙ(NMe2)ₙ, in the gas"], "method": {"structure": "The lowest form found of the neutral, a doublet, from starts that the learned potential OrbMol-v2 proposed. It was relaxed in ωB97X-D3(BJ), in PySCF.", "cross_section": "The binary-encounter-Bethe (BEB) model of Kim and Rudd (Phys. Rev. A 50, 3954), a formula with no fitted constant, on the binding and kinetic energies of Hartree–Fock orbitals from PySCF 2.15.1. Those are in def2-TZVP. The level with the largest share (99%) of the orbital that ωB97X-D3(BJ)'s ion lacks is moved to ωB97M-V's vertical ionisation energy, as is any that lies above that, and the others keep Hartree–Fock's energies, which are often too deep. The rates depend strongly on those levels, so they're rougher than the peak. It's the total over all the ions that a collision gives, but leaves out excitation followed by autoionisation. Orbitals of like energies are listed together. Atoms beyond Ne have that basis uncontracted, and SBKJC core potentials, after Huo and Kim (Chem. Phys. Lett. 319, 576). Ionisation from those cores is left out.", "on_G₀W₀'s_levels": "The same sum, on ωB97X-D3(BJ)'s orbitals in that basis, with their binding energies from PySCF's G₀W₀ (density-fitted, by analytic continuation), and with no level moved. Each estimates a band of the photoelectron spectrum, without spin–orbit coupling, though beyond about 20 eV a real band often breaks up into satellites. Levels that DFT puts deeper than 40 eV only keep DFT's energies, and are marked so. A level's make-up is Löwdin's, in the free atoms' orbitals. Each spin has levels of its own, which only roughly stand for the ion's multiplets.", "dipole_and_polarisability": "ωB97M-V without its VV10 term, in PySCF, with all electrons in x2c-TZVPPall and diffuse functions. The polarisability is the electronic part alone, from the dipole in small static fields."}, "checks_against_measurements": ["On 1 measured peak cross section of a transition metal's compound, BEB on Hartree–Fock's levels is off by 0.30 Å² (2.0%), but that is too few to judge. BEB on G₀W₀'s levels is off by 9.7%.", "The rates, and the cross sections away from the peak, aren't checked.", "On 23 measured first photoelectron bands of transition metals' compounds (mostly closed shells), G₀W₀ is off by a mean of 0.25 eV (2.6%) and at most 0.7 eV, which passes the limit of 5% that was set beforehand. Their deeper levels aren't checked.", "On 16 measured polarisabilities (of hydrides, halides, three metallocenes and OsO4), ωB97M-V is off by a mean of 0.31 Å³ (3.6%), which passes the limit of 6% that was set beforehand, as do its trends. It had no case like this one, so this counts as unchecked."], "vertical_ionisation_energy_eV": {"ωB97M-V": 6.52, "PBE0-D3(BJ)": 6.55, "r²SCAN-D4": 6.62, "B2GP-PLYP-D3(BJ)": 6.54, "CCSD(T)": 6.58}, "Hartree–Fock_orbitals_[binding_eV,kinetic_eV,electrons]": [[7.2, 22.2, 1, "moved to the ionisation energy"], [10.4, 32.0, 4], [11.5, 26.5, 2], [14.3, 24.8, 8], [14.6, 23.9, 4], [24.5, 32.7, 6], [43.9, 43.5, 3], [44.7, 43.1, 3], [81.0, 33.1, 2], [304.3, 435.9, 6]], "BEB_cross_section_Å²": {"8 eV": 0.347, "10 eV": 0.78, "12 eV": 1.55, "15 eV": 3.14, "20 eV": 6.62, "30 eV": 10.9, "50 eV": 14.0, "70 eV": 14.4, "100 eV": 13.8, "200 eV": 10.6, "500 eV": 6.12, "1000 eV": 3.68}, "its_peak": {"eV": 67, "Å²": 14.4}, "BEB_rate_coefficient_for_Maxwellian_electrons_m³_per_s": {"kT = 2 eV": {"value": 1.1e-15, "with_the_methods'_highest_and_lowest_ionisation_energies": [1e-15, 1.1e-15]}, "kT = 3 eV": {"value": 5.5e-15, "with_the_methods'_highest_and_lowest_ionisation_energies": [5.3e-15, 5.5e-15]}, "kT = 5 eV": {"value": 2.7e-14, "with_the_methods'_highest_and_lowest_ionisation_energies": [2.6e-14, 2.7e-14]}, "kT = 10 eV": {"value": 1.2e-13, "with_the_methods'_highest_and_lowest_ionisation_energies": [1.2e-13, 1.2e-13]}}, "on_G₀W₀'s_levels": {"G₀W₀_levels_[binding_eV,kinetic_eV,electrons,make-up]": [[6.5, 23.8, 1, "65% Hf 5d, 26% Hf 6s"], [9.5, 32.9, 4, "70% C 2p"], [10.7, 26.5, 2, "71% C 2p"], [13.5, 25.4, 8, "58% C 2p, 38% H 1s"], [13.8, 24.4, 4, "56% C 2p, 36% H 1s"], [21.4, 33.5, 6, "51% C 2s, 41% H 1s"], [39.6, 43.9, 1, "99% Hf 5p"], [40.4, 43.1, 5, "97% Hf 5p", "DFT's"], [72.6, 33.6, 2, "97% Hf 5s", "DFT's"], [278.4, 435.5, 6, "99% C 1s", "DFT's"]], "BEB_cross_section_Å²": {"8 eV": 0.333, "10 eV": 0.881, "12 eV": 1.97, "15 eV": 4.08, "20 eV": 7.87, "30 eV": 12.6, "50 eV": 15.8, "70 eV": 16.1, "100 eV": 15.3, "200 eV": 11.7, "500 eV": 6.7, "1000 eV": 4.02}, "its_peak": {"eV": 64, "Å²": 16.2}, "BEB_rate_coefficient_for_Maxwellian_electrons_m³_per_s": {"kT = 2 eV": 1.2e-15, "kT = 3 eV": 6.6e-15, "kT = 5 eV": 3.2e-14, "kT = 10 eV": 1.4e-13}, "agreement": "Its first level, at 6.52 eV, is within 1% of ωB97M-V's vertical ionisation energy without its spin–orbit shift. Its peak is 12% above that on Hartree–Fock's levels, and its rate at kT = 3 eV is 20% above theirs."}, "in_ωB97M-V": {"dipole_moment_D": 0.54, "mean_polarisability_Å³": 14.5}, "atoms_in_ωB97X-D3(BJ)_Å": "Hf 0.000 0.000 0.000; C -1.911 0.309 -1.067; H -2.704 0.739 -0.428; H -1.814 0.952 -1.961; H -2.277 -0.680 -1.417; C -0.083 0.393 2.174; H 0.047 -0.573 2.706; H -1.049 0.818 2.505; H 0.718 1.068 2.527; C 1.776 0.830 -1.021; H 2.403 1.461 -0.365; H 2.410 -0.018 -1.359; H 1.526 1.425 -1.919", "run_times": ["ωB97X-D3(BJ) relaxations of a neutral species, with its vibrations, and its single points in four functionals and with spin–orbit coupling, and its ions at that structure, its Hartree–Fock orbitals and its dipole in small fields, in PySCF (13 atoms): 410 s on 8 vCPUs (AMD EPYC).", "ωB97X-D3(BJ) single points of a neutral and its cation, with the neutral's Hartree–Fock orbitals and G0W0 levels, in PySCF (13 atoms): 66 s on 4 vCPUs (AMD EPYC)."]}